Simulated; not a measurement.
{"property": "binding of a point defect to a dislocation", "host": "GaN", "host_structure": "wurtzite", "dislocation": "threading mixed (a+c) dislocation", "burgers_vector": "1/3⟨11-23⟩, 6.08 Å long", "line": "[0001]", "glide_plane": "{1-100}", "form": "a bonding from a further search, split or spread over 8 Å", "defect": "Cd in place of Ga", "series": ["Substitutes for Ga, and its vacancy, at the threading mixed (a+c) dislocation in GaN, by defect", "Cd in place of Ga at the dislocations of GaN, by dislocation"], "definition": "The defect's energy in the perfect crystal less that at its best place found at the core, each over the same cell without it, so that a positive value means attraction. The defect is defined by the atoms added and removed, and may take any shape. The main value has the Fermi level at the middle of each method's own gap, and on each side the charge that HSE06 makes stable there, among those found. The cores' own bands keep their filling.", "cell": "A periodic cell of 672 atoms, 10.4 Å long along the line, has two straight dislocations of opposite sign. Each lies 17 Å from the nearest other, and the cell was strained to cancel its mean stress, except along the line. One dislocation takes the defect.", "method": "Plane-wave PAW DFT in our DFT code, at 0 K, with no vibrations or spin–orbit coupling. Every run has a cutoff of 330 eV (the middle of its fade, and below the program's default for many elements) and Gaussian smearing of 0.01 eV. r²SCAN relaxed the structures, at its own lattice. The values in HSE06 and a dielectric-dependent r²SCAN hybrid (18.4% exact exchange, which is 1/ε∞ in r²SCAN) are single points on those. Each supercell's energy follows our DFT code's search for lower electronic states, magnetic ones included. The reference is a perfect supercell of 672 atoms with the same length along the line. Forces are under 0.02 eV/Å, at the k-point (¼, ¼, ¼). Charged cells have Kumagai and Oba's correction, with r²SCAN's static permittivity (a mean of 9.9), and the two cells are aligned by the potential at the atoms farthest from the cores. A charge counts only where our own test finds its carriers bound to the defect, and not spread through the cell or along a core. A carrier that only a hybrid's own relaxation would trap is missed.", "search": "At the core the learned potential PET-MAD made 64 relaxations, from unlike sites and from random leaps. At each charge of the main search another learned potential relaxed 44 starts. DFT relaxed 18 structures: the lowest of those and some sites picked for their strain or bonding, and at other charges its own lowest and some with a bond opened. The perfect crystal was searched likewise, with 6 in DFT.", "known_errors": "This kind of calculation missed its small check against measurements. In Si, r²SCAN binds neutral O 44% and neutral B 90% more strongly than measured, and neutral Au 53% more weakly, though measurements average over sites. A weaker check of sites, mostly against images of nitride alloys, passed with 9 of 10: in eight cases in GaN, AlN and diamond (four from one experiment) r²SCAN puts the solute on the observed side of the core, as its size alone would, and in GaN it picks the dislocation that gathers more Al, but not the one that gathers more Mg. Binding energies in other hosts, and the charge levels, are unchecked. In 15 repeats, a cell with 1.8 times the atoms changed r²SCAN's binding by 0.025 eV (3%) on average, and by up to 0.08 eV (20%) for a charged dopant in GaAs. In 5, a longer line changed it by 0.016 eV (1%) on average. In 29 random cases, two searches from different seeds, one twice as wide and neither with exchanges of atoms, gave main values within 0.05 eV in 25. For a vacancy and an interstitial in SiC they differed by 0.6 and 0.7 eV (19 and 66%). In 6 cases the energy at some charge differed by over 0.1 eV, so the other charges and the levels are less sure. On 67 bindings in 14 semiconductors, r²SCAN in VASP differed by 0.024 eV (2%) on average, and at most by 0.18 eV (43%), for Cu in InP. That leaves out five in which VASP ended in another spin state, and those in which it gave no value. In 58 tests of r²SCAN, PBEsol and RPBE on small cells, these settings gave forces within 0.5% of those at 600 eV with the default cores.", "charge": {"at_the_core": -1, "in_the_perfect_crystal": -1}, "binding_energy_eV": {"r²SCAN": 1.83, "HSE06": 1.84, "dielectric-dependent r²SCAN hybrid": 1.94}, "second_code": {"about": "r²SCAN single points on the same structures and k-points, in VASP at 520 eV with its own PAW files and from the same starting moments, with the charge −1 on both sides.", "binding_eV": {"VASP": 1.78, "our DFT code": 1.83}}, "by_charge": {"+3": {"r²SCAN at the core": "leaves holes in a band", "r²SCAN in the perfect crystal": "leaves holes in a band"}, "+2": {"r²SCAN at the core": "6 N + 1 Ga at 2.16–2.66 Å, 1.0 μB, but not stable while the clean core is neutral, so the core itself may hold these carriers", "r²SCAN in the perfect crystal": "not calculated"}, "+1": {"r²SCAN at the core": "5 N + 1 Ga at 2.17–2.61 Å, 0.0 μB, but not stable while the clean core is neutral, so the core itself may hold these carriers", "r²SCAN in the perfect crystal": "4 N at 2.16–2.18 Å, 2.0 μB"}, "0": {"r²SCAN at the core": "4 N at 2.26–2.50 Å, 1.0 μB", "r²SCAN in the perfect crystal": "4 N at 2.16–2.20 Å, 1.0 μB", "binding_eV": {"r²SCAN": 2.55, "HSE06": 2.83}}, "−1": {"r²SCAN at the core": "4 N at 2.28–2.34 Å, 0.0 μB", "r²SCAN in the perfect crystal": "4 N at 2.18 Å, 0.0 μB", "binding_eV": {"r²SCAN": 1.83, "HSE06": 1.84}}}, "charge_levels": {"about": "Transitions between the charges that count, in eV above the perfect crystal's valence edge, so with no shallow, hydrogen-like ones. HSE06 has only the charges that r²SCAN makes stable in or near its gap, at the core or in the crystal. The core's are given only within the window in which the clean core stays neutral, as judged by the clean array's bands and by opening or forming a bond to trap two carriers, with like trials of one.", "r²SCAN": {"crystal's_gap": 2.37, "in_the_perfect_crystal": {"0/−1": 0.22}, "at_the_core": {"0/−1": 0.94}}, "HSE06": {"crystal's_gap": 3.21, "in_the_perfect_crystal": {"0/−1": 0.4}, "at_the_core": {"0/−1": 1.4}}}, "by_place": {"about": "r²SCAN's binding at each unlike place that it relaxed, with the charge −1 there and in the perfect crystal.", "columns": ["x from the core's middle (Å)", "y", "the clean site's volume (% over the crystal's)", "nearest atoms", "binding (eV)"], "rows": [[0.3, -3.7, 16.0, "4 N at 2.28–2.34 Å", 1.83], [-1.3, -3.0, 9.9, "4 N at 2.24–2.33 Å", 1.55], [1.9, -3.1, 10.3, "4 N at 2.24–2.31 Å", 1.54], [0.4, 4.1, 8.5, "4 N at 2.15–2.66 Å", 0.84], [-9.2, 9.7, 0.1, "4 N at 2.18–2.19 Å", 0.05, "between the dislocations"], [1.9, 5.1, -7.8, "4 N + 1 Ga at 2.15–2.68 Å", 0.04], [0.3, 3.8, 8.5, "5 N + 1 Ga at 2.16–2.62 Å", -1.67]]}, "structures_in_r²SCAN": {"about": "Of the main states. Atoms are given in Å from the guest, with z along the line, and at the core y normal to {1-100}. The crystal's nearest neighbours are 1.95 Å apart. A Löwdin charge depends on its basis, and suits only a comparison of the two places.", "clean_core": {"period_ang": 5.18, "in_5.18_ang_of_line": {"rings_of_3_4_5_or_7_atoms": {"4": 2}, "atoms_without_their_four_usual_neighbours": {"Ga bonded to 3 N": 2, "N bonded to 3 Ga": 2}}, "shortest_and_longest_bonds_ang": {"Ga–N": [1.84, 2.31]}, "least_and_greatest_bond_angle_deg": [81, 143]}, "at_the_core": {"ang_from_the_core's_middle": 3.7, "side": "away from the extra half-plane (stretched)", "clean_site's_Voronoi_volume_percent_over_the_crystal's": 16.0, "clean_site's_neighbours": {"N": 3}, "electron's_potential_energy_at_the_clean_site_over_the_far_atoms'_eV": -0.47, "nearest_atoms": "4 N at 2.28–2.34 Å", "ang_off_its_site": 0.33, "host_atoms_that_moved_over_0.3_bonds": 0, "Lowdin_charge_e": 1.5, "moment_added_to_the_cell_muB": 0.0, "charge_correction_eV": 0.05, "atoms": ["Cd 0.00 0.00 0.00", "N 0.14 -2.21 -0.52", "N -1.89 0.76 -1.11", "N 2.16 0.83 0.20", "N 0.22 -0.13 2.33", "Ga -1.65 0.64 2.30", "Ga 2.25 0.82 -1.66", "N -0.11 -0.25 -3.13", "Ga 0.04 -2.08 -2.45", "Ga -3.32 -0.25 -0.39", "Ga -1.51 -3.06 -0.03", "Ga 0.12 -2.04 2.75"]}, "in_the_perfect_crystal": {"nearest_atoms": "4 N at 2.18 Å", "ang_off_its_site": 0.01, "host_atoms_that_moved_over_0.3_bonds": 0, "Lowdin_charge_e": 1.54, "moment_added_to_the_cell_muB": 0.0, "charge_correction_eV": 0.06, "atoms": ["Cd 0.00 0.00 0.00", "N 0.00 0.00 2.18", "N 1.79 -1.03 -0.72", "N 0.00 2.06 -0.72", "N -1.79 -1.03 -0.72", "Ga 0.00 1.86 -2.61", "Ga -1.61 -0.93 -2.61", "Ga 1.61 -0.93 -2.61", "Ga 1.60 -0.92 2.62", "Ga 0.00 1.84 2.62", "Ga -1.60 -0.92 2.62", "Ga 1.59 2.79 -0.01", "Ga -1.59 2.79 -0.01", "Ga -3.21 -0.02 -0.01", "Ga 3.21 -0.02 -0.01", "Ga 1.62 -2.77 -0.01", "Ga -1.62 -2.78 -0.01", "N 0.00 0.00 -3.22"]}}, "run_times": ["r²SCAN relaxation of the host alone in the dipole's cell, with a search for lower electronic states, in our DFT code (672 atoms): 1,044 s on 32 vCPUs (AMD EPYC).", "a search of a defect's sites and shapes, with the learned potential PET-MAD, 2 runs (672 atoms): 169 to 215 s each on 16 vCPUs (AMD EPYC, Intel Xeon).", "r²SCAN relaxation of the defect in the dipole's cell, with a search for lower electronic states, in our DFT code, 18 runs (672 atoms): 39 to 211 s each on one H100.", "relaxations with a learned potential, and not DFT, 9 runs (672 atoms): 6 to 35 s each on one shared H100.", "r²SCAN relaxation of the host after the guest has left, in the dipole's cell, with a search for lower electronic states, in our DFT code, 5 runs (672 atoms): 41 to 85 s each on one H100.", "HSE06 single point of the defect in the dipole's cell, with a search for lower electronic states, in our DFT code, 3 runs (672 atoms): 93 to 102 s each on one H100.", "HSE06 single point of the host alone in the dipole's cell, with a search for lower electronic states, in our DFT code (672 atoms): 86 s on one H100.", "r²SCAN relaxation of carriers that the clean core traps, in the dipole's cell, with a search for lower electronic states, in our DFT code, 10 runs (672 atoms): 954 to 6,471 s each on 32 vCPUs (AMD EPYC, Intel Xeon).", "r²SCAN relaxation of the host after the guest has left, in the dipole's cell, with a search for lower electronic states, in our DFT code (672 atoms): 1,127 s on 32 vCPUs (AMD EPYC).", "HSE06 single point of carriers that the clean core traps, in the dipole's cell, with a search for lower electronic states, in our DFT code, which lacked memory, which ended unfinished: 1,293 s on 60 vCPUs (Intel Xeon).", "HSE06 single point of carriers that the clean core traps, in the dipole's cell, with a search for lower electronic states, in our DFT code (672 atoms): 4,823 s on 32 vCPUs (Intel Xeon).", "dielectric-dependent r²SCAN hybrid single point of the defect in the dipole's cell, with a search for lower electronic states, in our DFT code (672 atoms): 108 s on one H100.", "dielectric-dependent r²SCAN hybrid single point of the host alone in the dipole's cell, with a search for lower electronic states, in our DFT code (672 atoms): 103 s on one H200.", "r²SCAN relaxation of the host alone in the perfect supercell, with a search for lower electronic states, in our DFT code (672 atoms): 531 s on 32 vCPUs (AMD EPYC).", "r²SCAN relaxation of the defect in the perfect supercell, with a search for lower electronic states, in our DFT code, 6 runs (672 atoms): 38 to 308 s each on one H100.", "HSE06 single point of the defect in the perfect supercell, with a search for lower electronic states, in our DFT code, 3 runs (672 atoms): 82 to 121 s each on one H100.", "HSE06 single point of the host alone in the perfect supercell, with a search for lower electronic states, in our DFT code (672 atoms): 81 s on one H100.", "dielectric-dependent r²SCAN hybrid single point of the defect in the perfect supercell, with a search for lower electronic states, in our DFT code (672 atoms): 106 s on one H100.", "dielectric-dependent r²SCAN hybrid single point of the host alone in the perfect supercell, with a search for lower electronic states, in our DFT code (672 atoms): 99 s on one H200."]}